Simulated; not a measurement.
{"formula": "MnTa4S10", "space_group": "R3m", "property": "a calculation that gave no result", "of": {"calculation": "small strains"}, "method": {"name": "small strains, for the crystal as relaxed in r²SCAN+rVV10", "program": "The DFT code for the ground state"}, "notes": ["The remaining notes are on the crystal's structure and ground state.", "Without a U, r²SCAN+rVV10 can turn an insulating sulfide or selenide with moments into a metal, as r²SCAN did GaV₄S₈ in our tests, though most such metals had no gap in HSE06 either.", "r²SCAN+rVV10 can give a metal moments that are too large, or that the real one lacks, and can choose the wrong order."], "caution": "The crystal's structure or ground state is in some doubt; see the notes after the results.", "structure": {"cell": {"a": 3.32, "c": 90.733}, "sites": [["Mn", "3a", 0, 0, 0], ["Ta", "3a", 0, 0, 0.2002], ["Ta", "3a", 0, 0, 0.3979], ["Ta", "3a", 0, 0, 0.6014], ["Ta", "3a", 0, 0, 0.799], ["S", "3a", 0, 0, 0.0475], ["S", "3a", 0, 0, 0.0818], ["S", "3a", 0, 0, 0.2509], ["S", "3a", 0, 0, 0.2853], ["S", "3a", 0, 0, 0.4485], ["S", "3a", 0, 0, 0.4829], ["S", "3a", 0, 0, 0.6516], ["S", "3a", 0, 0, 0.6818], ["S", "3a", 0, 0, 0.8497], ["S", "3a", 0, 0, 0.8841]], "relaxed_in": "r²SCAN+rVV10", "starting_structure": "a calculated one, made by putting other elements into a structure from the Materials Project or the Crystallography Open Database and relaxing it with the learned potential PET-OMat"}, "ground_state": {"method": "r²SCAN+rVV10", "program": "dft", "energy_above_hull_meV_per_atom": 48, "magnetic_order": "ferrimagnetic", "kind_of_order_is_decided_in_this_method": false}, "notes_on_the_results": {"notes": ["A strained cell's electrons did not reach self-consistency.", "The remaining notes are on the crystal's structure and ground state.", "The magnetic order is undecided, since the states that were compared may fill their orbitals differently."]}, "run_times": {"this_calculation": ["r²SCAN+rVV10 relaxation in a fixed cell for the elastic constants, 8 runs (30 atoms, 224 k-points, spin-polarised): from 9.0 min (6 steps) to 19 min (8 steps) on 16 vCPUs (Intel Xeon), summing to 1.7 h.", "r²SCAN+rVV10 relaxation in a fixed cell for the elastic constants, with its SCF unconverged, 4 runs (30 atoms, 224 k-points, spin-polarised): 21 to 56 min each on 16 vCPUs (Intel Xeon), summing to 2.6 h.", "r²SCAN+rVV10 single point for the elastic constants, with its SCF unconverged, 2 runs (30 atoms, 224 k-points, spin-polarised): 9.7 to 42 min each on 16 vCPUs.", "Together these used 82 vCPU-hours."]}}